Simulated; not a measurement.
{"formula": "K3LaBi2O6", "space_group": "P-3m1", "property": "refractive index and optical absorption", "method": {"name": "r²SCAN by independent particles, moved to HSE06's gap, without excitons, local fields, phonons or spin–orbit coupling", "program": "dft", "known_error": "In our tests on 54 crystals with direct gaps over 1.2 eV, it missed the refractive index measured below the gap by 3% on average, while Abbe numbers were about a quarter too high, and absorption near the edge was often only half the measured."}, "notes": ["If p, d or f levels of Bi form a band edge, spin–orbit coupling mixes them, which can brighten a weak or forbidden transition, though not one that parity forbids. r²SCAN misplaces the f levels of La, so the transitions from or to them are unreliable.", "Coordinates of k are in the reciprocal axes of the conventional cell."], "caution": "Some of these results are doubtful; see the notes after them.", "structure": {"cell": {"a": 6.328, "c": 7.131}, "sites": [["K", "1a", 0, 0, 0], ["K", "2d", "1/3", "2/3", 0.3774], ["La", "1b", 0, 0, 0.5], ["Bi", "2d", "1/3", "2/3", 0.851], ["O", "6i", 0.1737, 0.8263, 0.703]], "relaxed_in": "r²SCAN", "starting_structure": "a guess, made by putting other elements into another crystal's structure, and relaxing or resizing it with learned potentials"}, "values": {"refractive_index_at_long_wavelengths": 1.9, "electronic_permittivity": 3.62, "refractive_index_at_589_nm": 1.96, "refractive_index_at_589_nm_by_polarisation": {"across c": 1.98, "along c": 1.92}, "birefringence_at_long_wavelengths": 0.054, "birefringence_at_589_nm": 0.068, "abbe_number": 21, "onset_of_direct_absorption_at_1_per_μm_eV": 4.39, "onset_above_band_gap_eV": 0.22, "onset_of_direct_absorption_at_10_per_μm_eV": 4.46, "direct_absorption_at_589_nm_per_μm": 0, "efficiency_of_an_ideal_solar_cell_0.5_μm_thick_by_direct_absorption_percent": 0.0}, "ground_state": {"method": "r²SCAN", "program": "dft", "energy_above_hull_meV_per_atom": 0, "magnetic_order": "none"}, "notes_on_the_results": {"notes": ["Every transition is moved up by 0.74 eV, which makes the least direct gap 4.39 eV, as in HSE06. The band gap in HSE06 is 4.18 eV, and without phonons nothing is absorbed between the two.", "The transition across r²SCAN's least direct gap, at a point near k = (0.37, 0.25, 0), is weak: its Kane energy 2|p|²/m is 0.57 eV, as a mean over polarisations (0.84 across c and 0.02 along c). The first transition at that point whose mean Kane energy is 1 eV or more lies 0.90 eV higher. But absorption is strong just above that gap, so the transition across the least direct gap doesn't describe the edge.", "The polarisations' onsets lie close together: their spread, from where one reaches 1 per μm to where all do, is 0.07 eV.", "Up to 11 eV, the mean ε₂, smoothed by 0.1 eV, has peaks of 3.5 at 5.0 eV, 5.0 at 6.8 eV, 4.8 at 7.7 eV and 2.3 at 9.9 eV.", "Spin–orbit coupling, which is left out, narrows the least direct gap by 0.16 eV, and may move the onsets by as much.", "The onsets share the error of HSE06's gap. In our tests on crystals other than halides to which it gave 4 to 6 eV, HSE06 missed 14 measured band gaps by 0.4 eV on average, nearly always too narrow, and 28 edges of absorption by as much, either way.", "The remaining notes are on the crystal's structure and ground state.", "Without spin–orbit coupling, a wide gap in r²SCAN of an oxide of Bi is typically within about 10% of the measured edge of absorption."]}, "run_times": {"this_property": ["HSE06 single point with band energies (12 atoms, 3×3×3 k-mesh, bands at 8 k-points): 29 s on 16 vCPUs (Intel Xeon).", "r²SCAN single point with independent-particle optics (12 atoms, 100 k-points, 112 bands, k·p interpolation between the k-points): 33 s on 4 vCPUs (AMD EPYC).", "r²SCAN single point with independent-particle optics (12 atoms, 100 k-points, 1 k-point for the optics, 38 empty bands): 11 s on 4 vCPUs (AMD EPYC).", "Together these used 11 vCPU-minutes."]}}